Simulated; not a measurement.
{"formula": "Mg4Cu5Zn", "space_group": "P4/mmm", "property": "optical response and colour of a metal", "method": {"name": "r²SCAN", "program": "dft", "known_error": "In our tests on 21 metals, its reflectance near 633 nm missed the measured one by 4 percentage points in the median, but by 19 to 28 in copper, TiN and AuAl₂, and in an earlier test by 38 in VN."}, "notes": ["The spectrum is that of independent particles, without local fields or spin–orbit coupling. The free electrons' damping isn't calculated, but taken as 0.1 eV. The transitions between bands are smeared by 0.1 eV, and their lifetimes, which would smooth peaks and dips, are left out.", "A reflectance is a flat surface's at normal incidence, and the colour is that of its mirror reflection in daylight. They and ε are means over polarisations. The film is free-standing and has that mean ε, and the sunlight is AM1.5G. The sphere is far smaller than the wavelength, and a value for a range is a mean over photon energy. The dip is the lowest clear local minimum from 390 to 750 nm, and its place is only rough.", "r²SCAN puts the filled d bands of Cu too high, so any transitions from them begin too low, in a true metal by some tenths of an eV.", "The lowest plasmon is taken as the first energy at which ε₁ rises through zero with an ε₂ under 2, or under 5 if that zero is sharp. The strongest peak of energy loss can lie far higher. Over 8 eV ε₁ often grazes zero, so the plasmon can be many eV wide, and another zero could have counted. Its energy hasn't been tested against measurement."], "values": {"unscreened_plasma_energy_of_free_electrons_eV": 8.26, "least_unscreened_plasma_energy_over_polarisations_eV": 7.61, "polarisation_of_plasmon_and_onset": "across c", "lowest_plasmon_eV": 12.29, "interband_onset_eV": null, "reflectance_percent": {"450 nm": 76, "550 nm": 72, "633 nm": 73, "650 nm": 71}, "permittivity_at_633_nm": {"ε1": -17, "ε2": 20}, "dip_in_reflectance": {"wavelength_nm": 690, "reflectance_percent": 69}, "interband_ε2": {"0.5 eV": 45, "0.75 eV": 23, "1 eV": 11, "1.25 eV": 8.7, "1.5 eV": 9.9, "2 eV": 18, "3 eV": 6.1, "5 eV": 3.4}, "plasmonic_quality_−ε1/ε2_at_633_nm": 0.87, "colour_CIELAB": {"L*": 89, "a*": 2, "b*": -1, "C*": 3}, "sunlight_absorbed_by_an_opaque_piece_percent": 20, "daylight_through_a_10_nm_film_percent": 24, "width_of_hyperbolic_range_eV": 0.0, "absorption_of_a_small_sphere_in_water_um2_per_um3": {"400 to 700 nm": 14, "700 to 1350 nm": 3.0}, "mean_interband_ε2_from_800_to_2500_nm": 17}, "structure": {"cell": {"a": 3.061, "c": 15.583}, "sites": [["Mg", "2g", 0, 0, 0.1029], ["Mg", "2g", 0, 0, 0.3091], ["Cu", "1c", 0.5, 0.5, 0], ["Cu", "2h", 0.5, 0.5, 0.2061], ["Cu", "2h", 0.5, 0.5, 0.4153], ["Zn", "1b", 0, 0, 0.5]], "relaxed_in": "r²SCAN", "starting_structure": "a guess, made by putting other elements into a known structure and scaling its cell"}, "ground_state": {"method": "r²SCAN", "program": "dft", "energy_above_hull_meV_per_atom": 77, "magnetic_order": "none"}, "notes_on_the_results": {"notes": ["The free electrons' plasma energy is 8.26 eV (8.6 across c and 7.6 along c). The plasmon is given for light polarised across c, where the crystal conducts best. With the transitions between bands, the lowest plasmon lies at 12.29 eV, where that polarisation's ε₁ rises through zero and ε₂, with the free electrons' part, is 0.73.", "Up to 8 eV, the mean ε₂ of the transitions between bands has a local peak of 20 at 1.9 eV. For light polarised across c, the ε₂ of the transitions between bands is already over 1 at 0.3 eV, the lowest energy that is looked at, so no onset is given. A clear window, in which it stays under 1 just above the plasmon, is looked for only where the plasmon lies under 5 eV.", "The absorption of a small sphere of it in water has no strong, clear peak between 0.5 and 5 eV, but rises to 155 μm² per μm³ by 5 eV. The sphere's plasmon needs ε₁ near −3.5 and a small ε₂."]}, "run_times": {"this_property": ["r²SCAN single point with independent-particle optics (10 atoms, 392 k-points, 122 bands, k·p interpolation between the k-points): 1.7 min on 4 vCPUs (Intel Xeon)."]}}